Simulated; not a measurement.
{"formula": "ScAgAuGa", "space_group": "F-43m", "property": "Mössbauer parameters", "of": {"nucleus": "197Au"}, "method": {"name": "r²SCAN", "program": "dft", "known_error": "In our tests on ten salts, and no alloy, its splittings missed the measured ones by 0.4 mm/s on average, and by as much where they were small."}, "notes": ["The parameters are for atoms at rest. They are calculated with harder PAW data than usual. Velocities are for the γ ray of 77.3 keV.", "The line was fitted to shifts from −1.47 to +2.45 mm/s, so one outside that range may be further off.", "The values leave out spin–orbit coupling."], "values": {"sites": {"Au": {"isomer_shift_mm_per_s": null, "quadrupole_splitting_mm_per_s": 0}}}, "structure": {"cell": {"a": 6.548}, "sites": [["Sc", "4a", 0, 0, 0], ["Ag", "4c", 0.25, 0.25, 0.25], ["Au", "4d", 0.75, 0.75, 0.75], ["Ga", "4b", 0.5, 0.5, 0.5]], "relaxed_in": "r²SCAN", "starting_structure": "a calculated one from the Open Quantum Materials Database"}, "ground_state": {"method": "r²SCAN", "program": "dft", "energy_above_hull_meV_per_atom": 121, "magnetic_order": "none"}, "notes_on_the_results": {"notes": ["At Au the isomer shift comes out as +4.40 mm/s.", "By Löwdin's projections, Au's d orbitals hold 9.58 electrons. These counts move charge from anions to cations, so they compare only between sites with like neighbours, and to about 0.03 electron.", "The isomer shift is against a source in Pt, from the density at the nucleus by a straight line that is fitted to the measured shifts of 12 sites. It misses those by nearly a fifth of their range, so the shift isn't given as a value."]}, "run_times": {"this_property": ["r²SCAN single point with electric field gradients, 2 runs (4 atoms, 800 eV cutoff): 44 s (18×18×18 k-mesh) and 80 s (24×24×24 k-mesh) on 4 vCPUs (AMD EPYC).", "r²SCAN single point (4 atoms, 14×14×14 k-mesh): 13 s on 4 vCPUs (AMD EPYC).", "Together these used 9.1 vCPU-minutes."]}}